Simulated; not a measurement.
{"formula": "Ca2Cu2Al", "space_group": "C2/c", "property": "relaxed structure and formation energy", "method": {"name": "r²SCAN", "program": "dft", "known_error": "On alloys and other crystals with few anions or none in our tests, it missed measured formation enthalpies by 0.05 eV per atom and volumes by 1.5% on average. Its competing phases and elements may have used any of our builds. Put on one zero, their energies agreed within 0.13 meV per atom in nine of ten, but about one magnetic run in fifty ended in another state."}, "notes": ["A learned potential took the relaxation's first steps, and DFT finished it. No distortion of lower symmetry was looked for, except any that an order of spins or orbitals brings, so the crystal may be unstable against one.", "The hull is built from a list of measured and predicted phases of these elements, in the same method. Most of those were relaxed by a learned potential and then loosely by DFT, which in a few left the potential's cell as it was.", "In our tests the cohesive energies of 22 transition metals missed by 0.4 eV per atom on average, and a compound carries its elements' errors in proportion.", "The states at the Fermi level are averaged over about 0.1 eV.", "The formation energy is relative to fcc Ca, fcc Cu and fcc Al."], "structure": {"cell": {"a": 9.628, "b": 5.681, "c": 7.881, "beta": 102.23}, "sites": [["Ca", "8f", 0.1511, 0.1306, 0.1516], ["Cu", "8f", 0.1295, 0.3668, 0.5006], ["Al", "4e", 0, 0.6232, 0.25]], "relaxed_in": "r²SCAN", "before_relaxation": {"source": "a calculated one from the Alexandria database", "space_group": "C2/c", "cell": {"a": 9.639, "b": 5.683, "c": 8.008, "beta": 102.47}, "sites": [["Ca", "8f", 0.151, 0.1328, 0.1513], ["Cu", "8f", 0.1293, 0.3661, 0.5013], ["Al", "4e", 0, 0.6279, 0.25]]}}, "values": {"formation_energy_eV_per_atom": -0.227, "energy_above_hull_meV_per_atom": 8, "cohesive_energy_eV_per_atom": 3.34, "band_gap_eV": 0.0, "states_at_fermi_level_per_eV_per_atom": 0.63, "unenhanced_sommerfeld_coefficient_mJ_per_K2_per_mol_of_atoms": 1.48, "density_g_per_cm3": 3.69, "volume_Å3_per_atom": 21.06, "magnetic_order": "none", "dimensions_of_bonding": 3, "is_polar": false, "nearest_neighbours_Å": {"Cu–Al": 2.54, "Ca–Cu": 3.03}, "neighbours": {"Ca": "6 Cu at 3.03 to 3.11 Å, 4 Al at 3.28 to 3.48 Å and 5 Ca at 3.58 to 3.66 Å", "Cu": "2 Al at 2.54 and 2.56 Å, 2 Cu at 2.67 and 2.92 Å and 6 Ca at 3.03 to 3.11 Å", "Al": "4 Cu (2 at 2.54 and 2 at 2.56 Å) and 8 Ca at 3.28 to 3.48 Å [distorted icosahedron]"}, "lowest_mixture_of_other_formulas": [{"formula": "Ca3Cu4Al2", "space_group": "C2/m", "share_of_atoms": 0.813, "formation_energy_eV_per_atom": -0.261, "structure_is_from": "Alexandria"}, {"formula": "Ca2Cu", "space_group": "Pnma", "share_of_atoms": 0.116, "formation_energy_eV_per_atom": -0.084, "structure_is_from": "the Materials Project"}, {"formula": "Ca8Al3", "space_group": "P-1", "share_of_atoms": 0.071, "formation_energy_eV_per_atom": -0.185, "structure_is_from": "the Materials Project"}], "energy_above_that_mixture_meV_per_atom": 8}, "notes_on_the_results": {"notes": ["Another structure of this formula, one built by analogy with a form of Ca₂Cu₂Ga, in space group Immm, lies 8 meV per atom below the crystal. That structure has a formation energy of −0.235 eV per atom and 21.1 Å³ per atom, and is listed with 5 atoms in its primitive cell. On its own mesh of k-points, that structure's gap is zero in r²SCAN.", "No lower state came from starting with parallel or opposed spins."]}, "run_times": {"relaxation_and_ground_state": ["The learned potential PET-MAD, first guess at the structure, which DFT may not use (10 atoms): 12 s on 4 vCPUs (AMD EPYC).", "r²SCAN single point, 2 runs (10 atoms): 15 s (180 k-points, light settings) and 18 s (48 k-points, spin-polarised) on 4 vCPUs (AMD EPYC).", "r²SCAN single point, 9 runs: from 10 s (10 atoms, 180 k-points, spin-polarised, light settings) to 21 s (20 atoms, 90 k-points, spin-polarised, light settings) on 16 vCPUs (AMD EPYC), summing to 2.0 min.", "r²SCAN relaxation (10 atoms, 192 k-points, 5 steps): 13 s on 16 vCPUs (AMD EPYC).", "r²SCAN single point with band energies (10 atoms, 240 k-points, bands at 297 k-points): 11 s on 16 vCPUs (AMD EPYC).", "Together these used 41 vCPU-minutes."]}}